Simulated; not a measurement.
{"formula": "In14SnBi", "space_group": "P4/mmm", "property": "electric field gradients and quadrupole couplings", "method": {"name": "r²SCAN", "program": "dft", "known_error": "In our tests on 74 crystals, 83 quadrupole couplings of various elements lay typically 10% from the measured ones, and within 25% four times in five, though small ones can be far off."}, "notes": ["The gradients are for atoms at rest. Vzz is the tensor's principal value of largest size. A coupling is the size of eQVzz/h, for the isotope's tabulated quadrupole moment Q (Stone, IAEA, INDC(NDS)-0833, 2021, and for Bi arXiv:2503.19488). A site's number counts its element's sites in the structure's order. The gradients are calculated with harder PAW data than usual, which can change the gradients at elements other than Bi by about a tenth.", "Spin–orbit coupling is left out, which can move the gradients at and beside In, Sn and Bi. In our tests it moved some heavy elements' by next to nothing, and Bi's in Bi₂Se₃ by over half.", "The remaining notes are on the crystal's structure and ground state.", "r²SCAN puts grey tin, the reference for Sn, about 0.1 eV per atom too far below white tin, the metal (against the real difference in Mehl et al., arXiv:2010.07168). So a metal's formation energy can be about 0.1 eV too high for each Sn atom, as our fit to measured intermetallics also finds, with a wide scatter. That changes its energy above the hull only where elemental Sn is a competing phase."], "caution": "Some of these results are doubtful; see the notes after them.", "values": {"sites": {"In1": {"Vzz_1e21_V_per_m2": 2.38, "asymmetry": 0.0, "isotope": "115In", "quadrupole_coupling_size_MHz": 44.5, "highest_NQR_line_MHz": 7.42}, "In2": {"Vzz_1e21_V_per_m2": 2.97, "asymmetry": 0.0, "isotope": "115In", "quadrupole_coupling_size_MHz": 55.5, "highest_NQR_line_MHz": 9.25}, "In3": {"Vzz_1e21_V_per_m2": 4.48, "asymmetry": 0.54, "isotope": "115In", "quadrupole_coupling_size_MHz": 83.6, "highest_NQR_line_MHz": 13.6}, "In4": {"Vzz_1e21_V_per_m2": 4.24, "asymmetry": 0.1, "isotope": "115In", "quadrupole_coupling_size_MHz": 79.2, "highest_NQR_line_MHz": 13.2}, "In5": {"Vzz_1e21_V_per_m2": 3.19, "asymmetry": 0.13, "isotope": "115In", "quadrupole_coupling_size_MHz": 59.6, "highest_NQR_line_MHz": 9.91}, "Sn": {"Vzz_1e21_V_per_m2": 3.54, "asymmetry": 0.0}, "Bi": {"Vzz_1e21_V_per_m2": 8.1, "asymmetry": 0.0, "Vzz_axis": "along c", "isotope": "209Bi", "quadrupole_coupling_size_MHz": 82.7, "highest_NQR_line_MHz": 13.8}}}, "structure": {"cell": {"a": 6.503, "c": 10.17}, "sites": [["In", "1a", 0, 0, 0], ["In", "1c", 0.5, 0.5, 0], ["In", "2e", 0, 0.5, 0.5], ["In", "2f", 0, 0.5, 0], ["In", "8r", 0.2485, 0.2485, 0.2462], ["Sn", "1b", 0, 0, 0.5], ["Bi", "1d", 0.5, 0.5, 0.5]], "relaxed_in": "r²SCAN", "starting_structure": "a calculated one from the Alexandria database"}, "ground_state": {"method": "r²SCAN", "program": "dft", "energy_above_hull_meV_per_atom": 38, "magnetic_order": "none"}, "notes_on_the_results": {"notes": ["At Bi, a coarser mesh of k-points changes the gradient by 22%.", "By Löwdin's projections, Bi's p orbital along the axis of Vzz holds 0.96 electrons, and the two across it 1.01 each on average. These counts move charge from anions to cations, so they compare only between sites with like neighbours, and to about 0.03 electron. In our tests an imbalance of under 0.2 electron followed the gradient poorly.", "At In1, In2, In3, In4, In5 and Sn, a coarser mesh of k-points may change the gradient by up to a quarter, or by 0.04 × 10²¹ V/m² where it is small."]}, "run_times": {"this_property": ["r²SCAN single point with electric field gradients (16 atoms, 490 k-points, 800 eV cutoff): 42 s on 16 vCPUs (AMD EPYC).", "r²SCAN single point with electric field gradients (16 atoms, 216 k-points, 800 eV cutoff): 1.8 min on 4 vCPUs (Intel Xeon).", "r²SCAN single point (16 atoms, 512 k-points): 24 s on 16 vCPUs (AMD EPYC).", "Together these used 25 vCPU-minutes."]}}